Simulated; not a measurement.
{"formula": "TmAl3(BO3)4", "space_group": "R32", "property": "electronic permittivity and Born charges", "method": {"name": "HSE06 perturbation theory, with the ions held, on the structure from r²SCAN", "program": "our DFT code", "known_error": "In our tests of HSE06 on 19 crystals without moments, the electronic permittivity was typically 2% from the measured one, and at worst 35% too low, but no tested crystal had 4f in the core."}, "notes": ["The indices and the reflectance, at normal incidence, hold well below the gap and above the vibrations, and the polarisability is by Clausius and Mossotti's relation. A single permittivity is a mean over directions, and the single index and the reflectance follow from the mean electronic permittivity. The principal indices are listed lowest first, and the birefringence is their spread.", "Tensors have x along a and y in the plane of a and b, and a Born tensor is that of the atom at its site's listed position, with a row for each direction of the field. An element's sites are numbered in the structure's order.", "The structure's stability wasn't tested in HSE06.", "The remaining notes are on the crystal's structure and ground state.", "Tm is calculated as trivalent, with its 4f electrons held in the core, so their moment and levels are left out. Its PAW file is pslibrary's, regenerated with an added f projector that was set by agreement with VASP.", "Tm's empty 4f level may really lie below the conduction band, and narrow the gap.", "The gap in r²SCAN is usually too narrow, unless a real 4f level lies inside it."], "structure": {"cell": {"a": 9.261, "c": 7.19}, "sites": [["Tm", "3a", 0, 0, 0], ["Al", "9d", 0.4445, 0, 0], ["B", "3b", 0, 0, 0.5], ["B", "9e", 0.5562, 0, 0.5], ["O", "9e", 0.1488, 0, 0.5], ["O", "9e", 0.408, 0, 0.5], ["O", "18f", 0.0327, 0.8173, 0.186]], "relaxed_in": "r²SCAN", "starting_structure": "a measured one from the Crystallography Open Database"}, "values": {"electronic_permittivity": 3.0, "refractive_index": 1.73, "principal_refractive_indices": [1.685, 1.757, 1.757], "birefringence": 0.072, "reflectance_below_the_gap": 0.072, "electronic_polarisability_Å3_per_formula_unit": 17.0, "electronic_permittivity_tensor": [[3.09, 0, 0], [0, 3.09, 0], [0, 0, 2.84]], "born_charges_e": [{"site": "Tm", "mean": 3.74, "tensor": [[3.78, 0, 0], [0, 3.78, 0], [0, 0, 3.65]]}, {"site": "Al", "mean": 3.21, "tensor": [[3.19, 0, 0], [0, 3.25, 0.05], [0, 0.07, 3.18]]}, {"site": "B1", "mean": 2.28, "tensor": [[2.85, 0, 0], [0, 2.85, 0], [0, 0, 1.13]]}, {"site": "B2", "mean": 2.22, "tensor": [[2.53, 0, 0], [0, 2.92, 0.12], [0, -0.03, 1.23]]}, {"site": "O1", "mean": -1.82, "tensor": [[-2.59, 0, 0], [0, -1.43, -0.26], [0, -0.21, -1.45]]}, {"site": "O2", "mean": -1.85, "tensor": [[-2.52, 0, 0], [0, -1.61, -0.13], [0, -0.09, -1.43]]}, {"site": "O3", "mean": -1.88, "tensor": [[-1.77, -0.32, -0.34], [-0.32, -2.31, 0.06], [-0.33, 0.09, -1.56]]}]}, "ground_state": {"method": "r²SCAN", "program": "our DFT code", "energy_above_hull_meV_per_atom": 0, "magnetic_order_without_4f_moments": "none"}, "run_times": {"this_property": ["Our DFT code, HSE06 single point (20 atoms, 3×3×3 k-mesh): 27 s on 16 vCPUs (Intel Xeon).", "Our DFT code, HSE06 DFPT permittivity and Born charges with their ground state (20 atoms, 3×3×3 k-mesh): 3.0 min on 16 vCPUs (Intel Xeon).", "Together these used 56 vCPU-minutes."]}}